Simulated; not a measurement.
{"formula": "Cu2MgGeTe4", "space_group": "I-42m", "property": "point defect", "of": {"defect": "interstitial H"}, "method": {"name": "HSE06 supercell at one k-point, with the atoms held where r²SCAN+rVV10 left them after a search in PBEsol, and corrected for its size", "program": "VASP 6.6.1, with our DFT code for the band gap and the permittivities, our DFT code for the step to the valence-band top, and pydefect 0.10.1 for the correction", "known_error": "Hydrogen's levels were 0.09 eV from measured ones on average in eight semiconductors. Any check of this hybrid's levels against measurement, here or in the notes, used r²SCAN's step from the supercell's highest filled level to the valence-band top. None was repeated with the hybrid's own step, which is used here. That step is calculated in our DFT code, and is taken to be the same in VASP."}, "notes": ["Charges from +1 to −1 were calculated, in a supercell of 48 atoms whose images lie 11.4 Å apart. There, at one mean-value k-point, away from Γ, VASP relaxed eleven defect structures with PBEsol, and then, with r²SCAN+rVV10, the best at each charge that the defect held. A relaxation stops, often at its first step in the second functional, once it is predicted to gain under 4 meV more in the first or 8 meV in the second, and that gain is counted. One that runs out of steps may have up to 50 meV left. The size correction (after Kumagai and Oba) uses a static permittivity of 11.1 to 12.3 by axis, from our DFT code's perturbation theory with r²SCAN. That functional gives this crystal a direct gap of only 0.43 eV, so the permittivity is a rough one, from a coarse k-mesh that avoids the points of high symmetry.", "Only its likeliest places were calculated, so a lower one may have been missed. Only the nearest neighbours are listed, so longer bonds may be left out.", "The remaining notes are on the crystal's structure and ground state.", "The ground state's two gaps alone don't show whether spin–orbit coupling has inverted the bands.", "r²SCAN+rVV10 puts Cu's and Ag's filled d levels too high, so such a compound's gap is typically 0.6 to 1.1 eV too narrow, and can close.", "With spin–orbit coupling a gap in r²SCAN+rVV10 is usually too narrow, unless the bands are inverted, so it needn't be nearer the real one than the gap without."], "caution": "Some of these results are doubtful; see the notes after them.", "structure": {"cell": {"a": 6.142, "c": 11.887}, "sites": [["Cu", "4d", 0, 0.5, 0.25], ["Mg", "2a", 0, 0, 0], ["Ge", "2b", 0, 0, 0.5], ["Te", "8i", 0.2379, 0.2379, 0.3636]], "relaxed_in": "r²SCAN+rVV10", "starting_structure": "a calculated one from the Alexandria database"}, "values": {"host_band_gap_eV": 0.88, "stable_charges": [1, -1], "transition_levels": [{"charges": "+1/-1", "above_valence_band_eV": 0.49, "below_conduction_band_eV": 0.39}]}, "ground_state": {"method": "r²SCAN+rVV10", "program": "our DFT code", "energy_above_hull_meV_per_atom": 31, "magnetic_order": "none"}, "notes_on_the_results": {"notes": ["VASP then ran HSE06 on two of the defect's structures and on the perfect cell, with the atoms held. Those are the states that were stable in r²SCAN or might become so, and the hybrid hasn't tested any other charge. The valence-band top is the perfect cell's highest level, moved by HSE06's own step from its k-point to the true top, and the gap of 0.9 eV is HSE06's by our DFT code. These values leave out spin–orbit coupling, which narrows the ground state's gap by 0.15 eV. The step from the perfect cell's highest filled level to the valence-band top is 0.20 eV, by two HSE06 runs in our DFT code on r²SCAN+rVV10's structures: the perfect supercell at its one k-point, and the crystal's own cell on a k-mesh. Having only one k-point shifts that level, usually downwards through the exact exchange, and counting the step from it cancels that error.", "As the Fermi level rises through the gap, the defect's charge goes from +1 to −1. (+1/−1) lies 0.49 eV above the valence-band top and 0.39 eV below the conduction-band bottom. It takes more than one electron at once (negative U), and there the charge 0 lies 0.36 eV higher by a hydrogen-like estimate.", "Counting from the valence-band top, the study from r²SCAN+rVV10's energies, in the same gap, has (+1/−1) at 0.51 eV.", "At a charge of +1, it has 1 Cu at 1.73 Å and 1 Te at 1.78 Å. At a charge of −1, it has 1 Ge at 1.62 Å, and one Ge atom has moved 0.9 Å towards it.", "At a charge of +1, HSE06 leaves a force of 0.7 eV/Å, net of any in the perfect cell, on an atom, so that state might gain up to some tenths of an eV by relaxing.", "At a charge of +1 at least one starting structure didn't settle, or rearranged the whole cell, and is left out."]}, "run_times": {"this_property": ["Our DFT code, r²SCAN single point, 2 runs (8 atoms): 12 s (75 k-points) and 17 s (200 k-points) on 4 vCPUs (Intel Xeon 6975P-C).", "Our DFT code, r²SCAN single point with band energies, 3 runs (8 atoms): from 18 s (75 k-points, bands at 4 k-points) to 72 s (5×5×5 k-mesh, bands at 70 k-points) on 4 vCPUs, summing to 1.9 min.", "Our DFT code, HSE06 single point with band energies (8 atoms, 75 k-points, bands at 2 k-points): 58 s on 16 vCPUs (AMD EPYC).", "Our DFT code, HSE06 single point (8 atoms, 75 k-points): 30 s on 16 vCPUs (AMD EPYC).", "Our DFT code, r²SCAN DFPT permittivity and Born charges with their ground state (8 atoms, 32 k-points): 7.1 min on 4 vCPUs (Intel Xeon 6975P-C).", "Our DFT code, r²SCAN DFPT Γ-point phonons with their ground state (8 atoms, 32 k-points): 16 min on 4 vCPUs (AMD EPYC 9R45).", "pydefect, finite-size charge corrections, 13 runs: 2 s each on 4 vCPUs, summing to 26 s.", "Our DFT code, HSE06 single point of the perfect supercell for the step to the valence-band top (48 atoms, 1 k-point): 77 s on 16 vCPUs (Intel Xeon).", "Our DFT code, HSE06 single point with band edges for the step to the valence-band top (8 atoms, 125 k-points): 2.6 min on 16 vCPUs (Intel Xeon).", "Its runs, timed or not, include those on the perfect crystal, and the semilocal search for the defect's structures."]}}